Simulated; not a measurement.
{"formula": "Hf2Pt2AlSb", "space_group": "I-42d", "property": "effective masses", "method": {"name": "r²SCAN without spin–orbit coupling or phonons, as the bare bands' conductivity masses, averaged over each edge's carriers at 300 K", "program": "The DFT code and BoltzTraP2 26.3.1", "known_error": "In our tests against HSE06 with spin–orbit coupling, r²SCAN's mean masses were 8% off for the electrons of 12 semiconductors and 13% off for the holes of nine, which were mostly too light."}, "notes": ["A carrier's mass is the harmonic mean over directions.", "The distance to the next band is the least at one k-point, among the states within 0.1 eV of the edge.", "Spin–orbit coupling on its heavy atoms can change the masses markedly.", "Spin–orbit coupling splits a degenerate valence top, and can make the holes' density-of-states mass lighter.", "The remaining notes are on the crystal's structure and ground state.", "In an intermetallic compound, boride, carbide or silicide of a transition metal, the gap in r²SCAN can be too wide as well as too narrow.", "With spin–orbit coupling a gap in r²SCAN is usually too narrow, so it needn't be nearer the real one than the gap without."], "values": {"electron_mass_mₑ": 0.8, "electron_masses_by_direction_mₑ": {"in the ab plane": 0.72, "along c": 1.0}, "electron_density_of_states_mass_mₑ": 0.83, "effective_density_of_conduction_states_at_300_K_per_cm3": 1.9e+19, "conduction_bottom_at": "Γ", "distance_to_the_next_conduction_band_eV": 0.02, "hole_mass_mₑ": 1.1, "hole_masses_by_direction_mₑ": {"in the ab plane": 1.0, "along c": 1.1}, "hole_density_of_states_mass_mₑ": 4.9, "effective_density_of_valence_states_at_300_K_per_cm3": 2.8e+20, "valence_top_at": "Γ", "distance_to_the_next_valence_band_eV": 0.0}, "structure": {"cell": {"a": 6.266, "c": 12.53}, "sites": [["Hf", "8c", 0, 0, 0.2455], ["Pt", "8d", 0.2393, 0.25, 0.125], ["Al", "4a", 0, 0, 0], ["Sb", "4b", 0, 0, 0.5]], "relaxed_in": "r²SCAN", "starting_structure": "a calculated one from the Open Quantum Materials Database"}, "ground_state": {"method": "r²SCAN", "program": "dft", "energy_above_hull_meV_per_atom": 0, "magnetic_order": "none"}, "notes_on_the_results": {"notes": ["Two bands meet at the valence top, to within 5 meV."]}, "run_times": {"this_property": ["r²SCAN single point with band energies, 2 runs (12 atoms, 36 k-points): 10 s (bands at 1 k-point) and 19 s (bands at 27 k-points) on 4 vCPUs (AMD EPYC).", "r²SCAN single point with band energies, 5 runs (12 atoms, 36 k-points): from 20 s (bands at 158 k-points) to 41 s (bands at 320 k-points) on 16 vCPUs (AMD EPYC), summing to 2.6 min.", "BoltzTraP2, band interpolation and Boltzmann transport (12 atoms, 8 bands, 667 irreducible k-points): 18 s on 4 vCPUs (AMD EPYC).", "Together these used 44 vCPU-minutes."]}}